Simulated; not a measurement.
{"formula": "Y2Ni2Sn", "space_group": "Immm", "property": "surface energy and work function", "of": {"face": "(0 1 1)", "termination": "half a plane of Sn, with YNi at 1.36 Å beneath it as cut"}, "method": {"name": "r²SCAN on a slab", "program": "dft", "known_error": "In our r²SCAN tests, work functions were 0.2 eV too low on average and up to 0.7 (37 faces of 16 crystals), and five elements' mean surface energies within 21% of measurement; compounds' are untested."}, "notes": ["The slab has no spin, so any moment that Ni would take up at the face is left out.", "The surface stress is rough: in our test on one face of a metal, it went from 0.8 to 1.9 N/m with the mesh and the thickness.", "The cut leaves half of one plane on each side, and a face that ends in a whole plane can have very different values.", "The cut breaks 18.7 Y–Sn (3.26 Å), 9.4 Ni–Sn (2.67 Å), 9.4 Y–Ni (2.95 Å) and 9.4 Y–Y (3.60 Å) bonds per nm², for the two new faces together.", "The slab is bare and stoichiometric. A learned potential (PET-OMat) chose its cut and starting positions, from which r²SCAN relaxed it. A reconstruction may have been missed, and no other thickness was tried.", "The values leave out spin–orbit coupling."], "structure": {"cell": {"a": 4.267, "b": 5.592, "c": 8.314}, "sites": [["Y", "4i", 0, 0, 0.2972], ["Ni", "4g", 0, 0.2881, 0], ["Sn", "2b", 0, 0.5, 0.5]], "relaxed_in": "r²SCAN", "starting_structure": "a calculated one from the Materials Project", "slab": {"atoms": 30, "thickness_A": 13.9, "surface_cell": {"a": 5.45, "b": 8.13, "gamma": 75.0}}}, "values": {"surface_energy_J_per_m2": 1.34, "work_function_eV": 4.19, "tensile_surface_stress_averaged_over_directions_N_per_m": 1.5, "outer_atoms_move_out_from_slab_middle_A": {"Sn": -0.09}}, "ground_state": {"method": "r²SCAN", "program": "dft", "energy_above_hull_meV_per_atom": 19, "magnetic_order": "none"}, "notes_on_the_results": {"notes": ["Another cut of this face gives 1.35 J/m²."]}, "run_times": {"this_property": ["The learned potential PET-OMat, first guess at the structure, which DFT may not use (5 atoms): 9 s on 4 vCPUs (AMD EPYC).", "The learned potential PET-OMat, screening and relaxations of candidate slabs, 4 runs (at most 112 atoms): from 27 s (1 face) to 1.9 min (12 faces) on 16 vCPUs, summing to 3.5 min.", "r²SCAN relaxation in a fixed cell, 6 runs (cell with vacuum): from 26 s (15 atoms, 81 k-points, 5 steps) to 1.9 min (40 atoms, 28 k-points, 5 steps) on 16 vCPUs (AMD EPYC), summing to 6.0 min.", "r²SCAN single point, 8 runs: from 20 s (15 atoms, 169 k-points, cell with vacuum) to 2.4 min (40 atoms, 60 k-points, cell with vacuum) on 16 vCPUs (AMD EPYC), summing to 7.5 min.", "r²SCAN single point, 3 runs (5 atoms): from 44 s (1,800 k-points) to 93 s (2,366 k-points) on 4 vCPUs (AMD EPYC), summing to 3.7 min.", "Together these used 4.8 vCPU-hours.", "These runs were for 6 cuts of its faces together."]}}